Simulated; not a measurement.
{"formula": "Ag3SeF2", "space_group": "Immm", "property": "Bader charges", "method": {"name": "r²SCAN, with Bader's analysis of the density", "program": "our DFT code", "known_error": "In our tests on over 100 crystals, our DFT code's and VASP's mean charges of an element differed by 0.01 e in the median, and by about 0.3 e at most, in perchlorates, where our DFT code's match a calculation with all the electrons."}, "notes": ["Sites are numbered by element in the order of the structure's list, and are given only where an element's atoms differ by 0.05 e or more.", "A Bader charge is not an oxidation state: in a salt it's usually smaller, and in an alloy it also counts how the atoms share the space.", "Our own script averages the atoms' charges, and gives any maximum of the density on a bond between two like atoms of a non-metal or metalloid to those atoms.", "Electrons between the atoms, as in an electride, count as an atom's unless the density has a maximum there."], "values": {"mean_charges_e": {"Ag": 0.64, "Se": -0.39, "F": -0.77}, "charges_of_unlike_sites_e": {"Ag1": 0.57, "Ag2": 0.68}, "mean_basin_volumes_Å3": {"Ag": 18.0, "Se": 21.9, "F": 12.3}}, "structure": {"cell": {"a": 3.452, "b": 5.237, "c": 11.125}, "sites": [["Ag", "2a", 0, 0, 0], ["Ag", "4i", 0, 0, 0.3228], ["Se", "2d", 0.5, 0, 0.5], ["F", "4j", 0.5, 0, 0.1841]], "relaxed_in": "r²SCAN", "starting_structure": "a calculated one from the Alexandria database"}, "ground_state": {"method": "r²SCAN", "program": "our DFT code", "energy_above_hull_meV_per_atom": 0, "magnetic_order": "none"}, "run_times": {"this_property": ["Our DFT code, r²SCAN single point with Bader charges (6 atoms, 960 k-points): 19 s on 4 vCPUs (AMD EPYC)."]}}